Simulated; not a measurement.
{"formula": "IrCu2Zn", "space_group": "P4/mmm", "property": "Bader charges", "method": {"name": "r²SCAN, with Bader's analysis of the density", "program": "our DFT code", "known_error": "In our tests on over 100 crystals, our DFT code's and VASP's mean charges of an element differed by 0.01 e in the median, and by about 0.3 e at most, in perchlorates, where our DFT code's match a calculation with all the electrons."}, "notes": ["A Bader charge is not an oxidation state: in a salt it's usually smaller, and in an alloy it also counts how the atoms share the space.", "Our own script averages the atoms' charges, and gives any maximum of the density on a bond between two like atoms of a non-metal or metalloid to those atoms.", "Electrons between the atoms, as in an electride, count as an atom's unless the density has a maximum there.", "The values leave out spin–orbit coupling."], "structure": {"cell": {"a": 3.657, "c": 3.771}, "sites": [["Ir", "1a", 0, 0, 0], ["Cu", "2e", 0, 0.5, 0.5], ["Zn", "1c", 0.5, 0.5, 0]], "relaxed_in": "r²SCAN", "starting_structure": "a calculated one from the Alexandria database"}, "values": {"mean_charges_e": {"Ir": -0.73, "Cu": 0.13, "Zn": 0.46}, "mean_basin_volumes_Å3": {"Ir": 17.9, "Cu": 11.0, "Zn": 10.5}}, "ground_state": {"method": "r²SCAN", "program": "our DFT code", "energy_above_hull_meV_per_atom": 16, "magnetic_order": "none"}, "run_times": {"this_property": ["Our DFT code, r²SCAN single point with Bader charges (4 atoms, 3,888 k-points): 25 s on 4 vCPUs (AMD EPYC)."]}}